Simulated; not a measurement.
{"formula": "KCd4As3", "space_group": "R-3m", "property": "surface energy and work function", "of": {"face": "(1 0 -1 4)", "termination": "Cd, with Cd at 0.54 Å and As at 0.95 Å beneath it as cut"}, "method": {"name": "r²SCAN+rVV10 on a slab", "program": "dft", "known_error": "In our r²SCAN tests, work functions were 0.2 eV too low on average and up to 0.7 (37 faces of 16 crystals), and five elements' mean surface energies within 21% of measurement; compounds' are untested."}, "notes": ["The surface stress is rough: in our test on one face of a metal, it went from 0.8 to 1.9 N/m with the mesh and the thickness.", "The cut breaks 6.9 Cd–As (2.65 to 2.83 Å), 3.4 Cd–Cd (3.30 Å) and 3.4 K–As (3.37 Å) bonds per nm², for the two new faces together.", "The slab is bare and stoichiometric. A learned potential (PET-OMat) chose its cut and starting positions, from which r²SCAN+rVV10 relaxed it. A reconstruction may have been missed, and no other thickness was tried."], "caution": "Some of these results are doubtful; see the notes after them.", "values": {"surface_energy_J_per_m2": 0.46, "work_function_eV": null, "tensile_surface_stress_averaged_over_directions_N_per_m": 0.2, "outer_atoms_move_out_from_slab_middle_A": {"Cd": -0.45}}, "structure": {"cell": {"a": 4.474, "c": 35.752}, "sites": [["K", "3a", 0, 0, 0], ["Cd", "6c", 0, 0, 0.1987], ["Cd", "6c", 0, 0, 0.4107], ["As", "3b", 0, 0, 0.5], ["As", "6c", 0, 0, 0.2728]], "relaxed_in": "r²SCAN+rVV10", "starting_structure": "a measured one from the Crystallography Open Database", "slab": {"atoms": 24, "thickness_A": 10.7, "surface_cell": {"a": 4.47, "b": 12.99, "gamma": 90.0}}}, "ground_state": {"method": "r²SCAN+rVV10", "program": "dft", "energy_above_hull_meV_per_atom": 0, "magnetic_order": "none"}, "notes_on_the_results": {"notes": ["The crystal has next to no gap, but the slab has one of 0.37 eV, and its Fermi level is taken at the middle of that. So its levels are unreliable, and aren't given as values.", "The remaining notes are on the crystal's structure and ground state.", "Learned potentials relaxed some other structures of this formula and put them higher, and DFT didn't calculate them, so one may still be lower.", "The ground state's bands, in r²SCAN+rVV10, touch or overlap only slightly, and that functional can close a real gap."]}, "run_times": {"this_property": ["The learned potential PET-OMat, first guess at the structure, which DFT may not use (8 atoms): 8 s on 4 vCPUs (AMD EPYC).", "The learned potential PET-OMat, screening and relaxations of candidate slabs, 3 runs (at most 112 atoms): from 27 s (1 face) to 4.0 min (14 faces) on 16 vCPUs (Intel Xeon), summing to 5.6 min.", "r²SCAN+rVV10 relaxation in a fixed cell, 3 runs (cell with vacuum): from 21 s (16 atoms, 45 k-points, 4 steps) to 2.5 min (48 atoms, 15 k-points, 6 steps) on 16 vCPUs (Intel Xeon), summing to 3.9 min.", "r²SCAN+rVV10 single point, 6 runs: from 19 s (16 atoms, 91 k-points, cell with vacuum) to 2.4 min (48 atoms, 35 k-points, cell with vacuum) on 16 vCPUs, summing to 7.4 min.", "r²SCAN+rVV10 single point with band energies, 2 runs (cell with vacuum): 95 s (24 atoms, 65 k-points, bands at 21 k-points) and 4.0 min (48 atoms, 35 k-points, bands at 17 k-points) on 16 vCPUs (Intel Xeon).", "Together these used 6.0 vCPU-hours.", "These runs were for 3 cuts of its faces together."]}}